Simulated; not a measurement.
{"formula": "Na3Pb2PaSe6", "space_group": "C2/m", "property": "effective masses", "method": {"name": "r²SCAN+rVV10 without spin–orbit coupling or phonons, as the bare bands' conductivity masses, averaged over each edge's carriers at 300 K", "program": "The DFT code and BoltzTraP2 26.3.1"}, "notes": ["A carrier's mass is the harmonic mean over directions.", "The distance to the next band is the least at one k-point, among the states within 0.1 eV of the edge.", "A density-of-states mass gives the effective density of states at 300 K, and can lie under the conductivity mass where a band isn't parabolic.", "Values are capped at 50 mₑ. A heavier mass is only rough, and the interpolation's noise can make it far too light.", "In reality an actinide's 5f bands are much changed by spin–orbit coupling and by correlation, which are left out, so the figures for any edge that is made of them are only a rough guide.", "Coordinates of k are in the reciprocal axes of the conventional cell.", "The remaining notes are on the crystal's structure and ground state.", "Few compounds of Pa have been made, so a missing competing phase is likelier than usual.", "Without spin–orbit coupling, the gap in r²SCAN+rVV10 of a compound of Pb, Bi or Po can be far wider than the real one, as it is in PbTe and Bi₂Te₃.", "With spin–orbit coupling a gap in r²SCAN+rVV10 is usually too narrow, so it needn't be nearer the real one than the gap without."], "caution": "Some of these results are doubtful; see the notes after them.", "structure": {"cell": {"a": 7.422, "b": 12.858, "c": 7.206, "beta": 110.29}, "sites": [["Na", "2a", 0, 0, 0], ["Na", "4g", 0, 0.3254, 0], ["Pb", "4h", 0, 0.1653, 0.5], ["Pa", "2d", 0, 0.5, 0.5], ["Se", "4i", 0.2739, 0, 0.7377], ["Se", "8j", 0.234, 0.3462, 0.7405]], "relaxed_in": "r²SCAN+rVV10", "starting_structure": "a calculated one from the Alexandria database"}, "values": {"electron_mass_mₑ": "over 50", "electron_masses_by_direction_mₑ": {"at 10° from a": "over 50", "along b": "over 50", "at 10° from the normal to the ab plane": "over 50"}, "electron_density_of_states_mass_mₑ": 25, "effective_density_of_conduction_states_at_300_K_per_cm3": 3.1e+21, "conduction_bottom_at": "zone-boundary point k = (0, 1, 0.5)", "distance_to_the_next_conduction_band_eV": 0.12, "hole_mass_mₑ": 0.67, "hole_masses_by_direction_mₑ": {"along a": 0.42, "along b": 0.56, "normal to the ab plane": 2.9}, "hole_density_of_states_mass_mₑ": 1.5, "effective_density_of_valence_states_at_300_K_per_cm3": 4.8e+19, "valence_top_at": "zone-boundary point k = (0, 1, 0)", "distance_to_the_next_valence_band_eV": 0.41}, "ground_state": {"method": "r²SCAN+rVV10", "program": "dft", "energy_above_hull_meV_per_atom": 0, "magnetic_order": "none"}, "notes_on_the_results": {"notes": ["Electrons, whose edge lies at the zone-boundary point k = (0, 1, 0.5): 98 mₑ at 10° from a, 130 along b and 430 at 10° from the normal to the ab plane, with a harmonic mean of 150. Their density-of-states mass, with all bands and valleys, is 24.9 mₑ. At the edge's own wavevector, the next band lies 0.14 eV higher. Among the states within 0.1 eV of the edge, that vertical distance falls to about 0.12 eV."], "on_the_method": {"known_error": "We have no test on bands as narrow as its electrons', whose masses depend strongly on the functional, and whose real carriers often hop as small polarons."}}, "run_times": {"this_property": ["r²SCAN+rVV10 single point with band energies, 6 runs (12 atoms, 36 k-points): from 12 s (bands at 55 k-points) to 35 s (bands at 320 k-points) on 16 vCPUs (Intel Xeon), summing to 2.5 min.", "BoltzTraP2, band interpolation and Boltzmann transport (12 atoms, 7 bands, 653 irreducible k-points): 32 s on 4 vCPUs (AMD EPYC).", "Together these used 42 vCPU-minutes."]}}